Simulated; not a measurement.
{"formula": "RbMgMnCl6", "space_group": "C2", "property": "magnetic ground state among collinear orders", "method": {"name": "r²SCAN+U+rVV10 (U = 1.7 eV on Mn)", "program": "dft", "known_error": "On oxides and halides with a U in our tests, it told rightly whether a magnet has a net moment or is an antiferromagnet in 158 of 184, missed measured ordered moments by 0.3 μB on average, and gave an order to 10 of 11 that really have none. Its competing phases and elements may have used any of our builds. Put on one zero, their energies agreed within 0.13 meV per atom in nine of ten, but about one magnetic run in fifty ended in another state."}, "notes": ["The moments are spins alone, and a site's is that within a sphere whose radius is about 0.4 of its atom's shortest bond.", "A label such as Cl1 counts that element's sites, in the structure's order.", "In our tests on five chlorides and bromides, the gap in r²SCAN with a U was up to 1.5 eV too narrow."], "caution": "Some of these results are doubtful; see the notes after them.", "values": {"magnetic_order": "ferromagnetic", "kind_of_order_is_decided_in_this_method": false, "net_moment_μB_per_formula_unit": 4.0, "magnetisation_T": 0.18, "site_moments_μB": {"Mn": 3.79, "Cl1": -0.05, "Cl2": -0.04, "Cl3": 0.04}, "list_of_orders": [{"order": "parallel spins", "energy_meV_per_magnetic_atom": 0}, {"order": "spins opposed in none of the Mn–Mn pairs at 6.24 Å and all at 7.27 Å", "energy_meV_per_magnetic_atom": 0.0}, {"order": "spins opposed in half of the Mn–Mn pairs at 6.24 Å and all at 7.27 Å", "energy_meV_per_magnetic_atom": 0.9}, {"order": "spins opposed in half of the Mn–Mn pairs at 6.24 Å and none at 7.27 Å", "energy_meV_per_magnetic_atom": 0.9}, {"order": "spins opposed in all of the Mn–Mn pairs at 6.24 Å and all at 7.27 Å", "energy_meV_per_magnetic_atom": 2.0}]}, "structure": {"cell": {"a": 6.524, "b": 10.646, "c": 7.269, "beta": 92.59}, "sites": [["Rb", "2a", 0, 0, 0], ["Mg", "2b", 0, 0.6712, 0.5], ["Mn", "2b", 0, 0.3265, 0.5], ["Cl", "4c", 0.131, 0.4854, 0.6881], ["Cl", "4c", 0.1767, 0.1776, 0.6801], ["Cl", "4c", 0.1896, 0.8093, 0.7087]], "relaxed_in": "r²SCAN+U+rVV10 (U = 1.7 eV on Mn)", "starting_structure": "a calculated one from the Alexandria database"}, "ground_state": {"method": "r²SCAN+U+rVV10", "program": "dft", "energy_above_hull_meV_per_atom": 48}, "notes_on_the_results": {"notes": ["By their coarse meshes of k-points, the list's energies can be several meV off.", "The magnetic order is undecided, since the lowest states are too close to rank with confidence. One of them has opposed spins and no net moment, and the values are for another.", "This is the lowest state found from six collinear starts. The list's distances and energies, per Mn, are from rougher runs with fewer k-points, on the structure relaxed from parallel spins. With the full k-points, and relaxed only where that promised a gain, the best other state lies within 0.1 meV per Mn of it. In the rougher runs, an opposed order at +0.9 meV per Mn has a gap in r²SCAN+U+rVV10 that is 0.09 eV wider than parallel spins'. The list leaves out further states, from +2.1 up.", "The electrons with a U may settle in several states, and this is the lowest that a search found in this cell."]}}